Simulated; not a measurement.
{"property": "capture of carriers at a defect's level", "host": "monoclinic HfO₂", "formula": "HfO2", "space_group": "P2_1/c", "defect": "Ba on a site of Hf next to Nb on a site of Hf", "symbol": "Ba_Hf–Nb_Hf", "level": "(+2/+1)", "series": ["Capture at the levels of Ba_Hf–Nb_Hf in monoclinic HfO₂", "Capture at the (+2/+1) level of Ba_Hf in monoclinic HfO₂, alone and with a neighbouring defect", "Capture at the (+2/+1) level of Nb_Hf in monoclinic HfO₂, alone and with a neighbouring defect"], "method": "Every value is calculated by DFT, and not measured, in our plane-wave PAW DFT code. Each is under its method's name: the screened hybrid HSE06; DD-r²SCAN, which is r²SCAN with a share of 1/ε∞ = 0.22 of unscreened exact exchange; the middle-range hybrid HISS; or plain r²SCAN, whose gap is too narrow. The cell has 144 sites, on r²SCAN's lattice, with one mean-value k-point and smooth cutoffs centred on 510 eV (HSE06 and HISS) and 540 eV (DD-r²SCAN and r²SCAN). Each charge's start came from a search of many sites, shapes and spins in r²SCAN and HSE06, on an earlier build. HSE06 relaxed those starts. To find two states that a downhill path joins, one charge's structure is then given the other charge and relaxed. Each method relaxed both states at those spins, and followed each along the line through the minima, with closed shells kept unpolarised. Lower electronic states were searched for at both minima's structures, and not at the other points. The points take a looser SCF tolerance than the default, which moved a test's energy by under 0.2 meV. Where the carrier leaves its orbital on the defect, the difference of the two curves is extended as a straight line. Levels have Kumagai and Oba's correction (Phys. Rev. B 89, 195205), and count from that method's own band edges. The ions beyond the cell are added, as a second vibration that a point charge displaces, to the relaxation energies, Huang–Rhys factors, light, barriers and cross-sections. Cross-sections follow Alkauskas, Yan and Van de Walle (Phys. Rev. B 90, 075202), on each method's anharmonic curves. All take HSE06's electron–phonon coupling with the bands within 26 meV of the edge, uncorrected for the cell's charge, and a point charge's Sommerfeld factor at HSE06's harmonic mean mass. That analysis is by our own code. There is no spin–orbit coupling, dispersion term, vibrational entropy or narrowing of the gap by vibrations.", "lab_check": {"result": "This kind missed most of the marks that were set before it was compared with measurements. Only its levels passed. The figures are HSE06's, mostly for Si, Ge and GaN, and no gate oxide or silicon nitride was checked.", "levels": "Passed in HSE06 and DD-r²SCAN, and missed in the other two. 55 of 57 were found, and missed by 0.13 eV on average (10% of the gap), and by up to 0.67. DD-r²SCAN's missed by 0.13, HISS's by 0.18 and r²SCAN's by 0.28. Differences within a host missed by 0.14 eV, which is 90% of their mean size, though those over 0.2 eV had the right sign in 93% of pairs. The only three in oxides (Ga₂O₃ and ZnO) were all about 0.4 eV too shallow (34 to 71% of their depth). HSE06's gaps of GaN and AlN are 8% too narrow, and the other hybrids' 5 to 16% too wide. Oxides' gaps may be further off.", "relaxation_energies": "Missed. 20 were too large by 0.17 eV on average (53% of the measured mean), as an offset and not a factor, and the other hybrids' were larger still. In GaN about 0.07 eV of that comes from how the measured ones are defined. Changes within a host were good to 28%, and those over 0.1 eV had the right sign in 96% of pairs. Ten phonon energies were 37% too low, largely as they leave out the ions beyond the cell.", "light": "Missed. All 16 energies were too low, by 0.45 eV on average (17%; DD-r²SCAN's missed by 12% and HISS's by 11%) and by up to 1.3 in ZnO, though changes over 0.2 eV within a host all had the right sign. Ten widths in GaN were within 11% on average, but their order was unreliable.", "cross_sections": "Missed badly. 30 of 44 got a value. The 16 that release under three times their relaxation energy were off by a median factor of 10, and by up to 10⁵. The other 14 were off by a median factor of about 6,000, and by up to 10¹⁰ or more, nearly all too low, as were all 7 at attractive centres.", "barriers": "Missed. The cross-sections' own had a value for only 11, which missed by 0.02 eV on average, or as much as their size. Of the 16 classical barriers on the curves, 8 were under 0.1 eV, and the rest were 0.12 to 2.3 eV. So a high barrier or a small cross-section here doesn't show that the real capture is slow."}, "known_error": "A random sample, of 69 levels of 25 defects, was repeated in HSE06 in a cell about twice as large, at one k-point. In gaps over 2 eV the levels moved by 0.3% of the gap on average, the relaxation energies by 1.5% of their mean and the barriers by 5% of theirs. In narrower gaps those were 1.3%, 7% and 27%, the last mostly in a few cases. Cross-sections typically moved under twofold, but at worst by over 10⁵ (in Ge). By the later, fuller set of those repeats, about one in nine distances between the minima, and one in seven Huang–Rhys factors, moved by 10% or more. Searching 26 crossings in all coordinates changed their barriers by about 20% of their mean, and lowered 5 by over 0.1 eV. In a small cell, VASP's HSE06 repeated 172 sums of the two relaxation energies to 0.3% of their mean in the wider gaps, and to 0.5% in the narrower. In one more it ended in another electronic state, and was 55% higher. A barrier that rests on an extended curve is rough. Searching 61 defects again, with three times the random moves, found a lower state at 7 of their 183 stable charges (4%).", "definitions": "Q is the mass-weighted distance along the straight line from the higher charge's minimum (x = 0) to the lower's (x = 1). A charge's relaxation energy is its energy at the other's structure above its own minimum. Its phonon energy is from the cell's curvature along Q about that minimum, and its Huang–Rhys factor counts the phonons in its relaxation. A barrier on the curves is the least classical energy at which the two states meet, with the carrier at its band's edge. Tunnelling or a crossing off the line can make a real activation energy far lower, and a repulsive centre's field adds to it. Marcus's is (released − λ)²/4λ, for the mean relaxation energy λ, where the two are within twofold. A capture is inverted if it releases more than the final charge's relaxation energy. Light's energies are vertical ones, between the level and that band's edge. They're given where they lie in the gap and both charges keep the carrier on the defect, and don't show that it glows. A width is at half height, for a Gaussian. It takes one vibration along the line for all those in the cell, and so is narrower than they would give wherever soft and stiff ones both take part. A cross-section is for direct capture by many phonons alone, into one final structure, and is the coefficient over √(3kT/m), with the density-of-states mass. It leaves out capture through excited or hydrogen-like states, other vibrations, Auger capture and light, so a real one can be far larger. The carrier is taken to be in its band, though many oxides trap holes by themselves. A host's atom between the sites, with an empty site beside it, has sometimes just swung aside by about 1 Å, with its bonds whole. A small v is a vacancy.", "notes_with_values_in_HSE06_unless_they_name_another_method": ["In this host HSE06 traps a hole with no defect, about 0.11 eV from its band's edge. So a defect binds one only by as much as its level is deeper than that.", "Some of these results are doubtful; see the notes after them."], "band_gap_eV": {"HSE06": 5.72, "DD-r²SCAN": 6.58, "HISS": 6.58, "r²SCAN": 4.59}, "level_above_valence_band_eV": {"HSE06": 0.54, "DD-r²SCAN": 1.0, "HISS": 1.01, "r²SCAN": -0.08}, "distance_between_the_minima_u½Å": {"HSE06": 3.54, "DD-r²SCAN": 3.67, "HISS": 3.74, "r²SCAN": 3.09}, "longest_move_of_an_atom_Å": {"HSE06": 0.21, "DD-r²SCAN": 0.21, "HISS": 0.21, "r²SCAN": 0.17}, "part_of_each_relaxation_energy_from_ions_beyond_the_cell_eV": 0.28, "states": [{"charge": 2, "net_spin_μB": 1, "structure_in_HSE06": "One Ba lies 0.54 Å from a 7-fold site of Hf, with 9 O at 2.40 to 3.29 Å. One Nb lies on a 7-fold site of Hf, with 7 O at 1.83 to 2.28 Å. One O lies between the sites, with 1 O at 1.45 Å, 3 Hf at 2.08 to 2.82 Å and 1 Ba at 2.71 Å. A 3-fold site of O is empty, 1.59 Å from the Ba, 4.00 Å from the Nb and 1.13 Å from the O.", "relaxation_is_a_rough_one_from_an_extended_curve_in": "HSE06, DD-r²SCAN and r²SCAN", "relaxation_energy_eV": {"HSE06": 1.06, "DD-r²SCAN": 1.22, "HISS": 1.32, "r²SCAN": 0.94}, "phonon_energy_meV": {"HSE06": 25, "DD-r²SCAN": 25, "HISS": 26, "r²SCAN": 20}, "Huang_Rhys_factor": {"HSE06": 35.0, "DD-r²SCAN": 41.0, "HISS": 44.0, "r²SCAN": 36.0}}, {"charge": 1, "net_spin_μB": 0, "structure_in_HSE06": "One Ba lies 0.55 Å from a 7-fold site of Hf, with 8 O at 2.38 to 3.05 Å. One Nb lies on a 7-fold site of Hf, with 7 O at 1.82 to 2.27 Å. One O lies between the sites, with 1 O at 1.45 Å, 3 Hf at 2.09 to 2.81 Å and 1 Ba at 2.68 Å. A 3-fold site of O is empty, 1.54 Å from the Ba, 4.00 Å from the Nb and 1.17 Å from the O.", "relaxation_energy_eV": {"HSE06": 1.52, "DD-r²SCAN": 1.55, "HISS": 1.6, "r²SCAN": 1.18}, "phonon_energy_meV": {"HSE06": 29, "DD-r²SCAN": 29, "HISS": 29, "r²SCAN": 28}, "Huang_Rhys_factor": {"HSE06": 46.0, "DD-r²SCAN": 47.0, "HISS": 49.0, "r²SCAN": 35.0}}], "electron_capture": {"reaction": "Ba_Hf–Nb_Hf(+2) + e⁻ → Ba_Hf–Nb_Hf(+1)", "centre": "attractive", "energy_released_eV": {"HSE06": 5.18, "DD-r²SCAN": 5.58, "HISS": 5.57, "r²SCAN": 4.67}, "barrier_rests_on_an_extended_curve_in": "HSE06, DD-r²SCAN and r²SCAN", "Marcus's_barrier_eV": {"HSE06": "over 2.5", "DD-r²SCAN": "over 2.5", "HISS": "over 2.5", "r²SCAN": "over 2.5"}, "emitted_light_eV": {"HSE06": 3.66, "DD-r²SCAN": 4.03, "HISS": 3.97, "r²SCAN": 3.49}, "its_width_at_0_K_eV": {"HSE06": 0.59, "DD-r²SCAN": 0.58, "HISS": 0.58, "r²SCAN": 0.56}, "doubts_on_the_cross_section": "In HSE06 the capture releases over three times its relaxation energy, where one vibration gives far too little, and other routes usually take over. An attractive centre often captures much faster through its hydrogen-like states.", "direct_multiphonon_cross_section_at_300_K_cm²": {"HSE06": "under 1e-24", "DD-r²SCAN": "under 1e-24", "HISS": "under 1e-24", "r²SCAN": "under 1e-24"}, "in_HSE06": {"coupling_eV_per_u½Å": 0.011, "coupling_taken_at": "Ba_Hf–Nb_Hf(+2)", "Sommerfeld_factor_at_300_K": 21.0}}, "hole_capture": {"reaction": "Ba_Hf–Nb_Hf(+1) + h⁺ → Ba_Hf–Nb_Hf(+2)", "centre": "repulsive", "energy_released_eV": {"HSE06": 0.54, "DD-r²SCAN": 1.0, "HISS": 1.01, "r²SCAN": -0.08}, "barrier_rests_on_an_extended_curve_in": "HSE06, DD-r²SCAN and r²SCAN", "barrier_on_the_curves_eV": {"HSE06": 0.09, "DD-r²SCAN": 0.01, "HISS": 0.03}, "Marcus's_barrier_eV": {"HSE06": 0.11, "DD-r²SCAN": 0.03, "HISS": 0.04, "r²SCAN": 0.31}, "absorbed_light_that_frees_the_carrier_eV": {"HSE06": 2.05, "DD-r²SCAN": 2.55, "HISS": 2.61, "r²SCAN": 1.1}, "direct_multiphonon_cross_section_at_300_K_cm²": {"HSE06": 1.1e-17, "DD-r²SCAN": 1.5e-16, "HISS": 9.8e-17, "r²SCAN": 1.8e-21}, "its_range_among_the_hybrids_in_decades": 1.1, "in_HSE06": {"coupling_eV_per_u½Å": 0.058, "coupling_taken_at": "Ba_Hf–Nb_Hf(+2)", "Sommerfeld_factor_at_300_K": 0.0014, "coefficient_at_300_K_cm³_per_s": 7.3e-11, "cross_section_cm²": {"150 K": 5.5e-19, "450 K": 4.7e-17}, "its_activation_energy_near_300_K_eV": 0.1}}, "agreement_between_methods": {"the_level_lies": {"in the gap's lower half": "HSE06, DD-r²SCAN and HISS", "outside the gap": "r²SCAN"}, "the_lower_barrier_on_the_curves_is": {"the hole's": "HSE06, DD-r²SCAN, HISS and r²SCAN"}, "the_electron's_capture_is": {"inverted": "HSE06, DD-r²SCAN, HISS and r²SCAN"}, "the_hole's_capture_is": {"not inverted": "HSE06, DD-r²SCAN, HISS and r²SCAN"}, "range_of_λ_among_the_hybrids_as_percent_of_its_mean": 13}, "atoms_in_HSE06": {"orbital_that_takes_the_carrier": "By Löwdin's projections at x = 0.5 and one k-point, which can make like atoms differ, it has 51% on O12 (mostly p) and 25% on O10 (mostly p), and 12% on the half of the atoms that is furthest from the defect.", "bonds_and_near_distances_that_change_most_Å_from_+2_to_+1": ["O10–O12 2.13 → 2.38", "O12–Hf6 2.142 → 1.993", "Hf3–O12 2.320 → 2.180", "Hf4–O13 2.166 → 2.292", "Hf5–O10 2.178 → 2.082", "O11–Ba1 3.294 → 3.376", "O10–Ba1 2.465 → 2.383"], "columns": "atom | place at x = 0, in Å from the defect's middle | move to x = 1, in Å | moments at x = 0 and 1, in μB | Bader charges likewise", "nearest_atoms": ["Ba1 | -1.57 -0.33 -0.24 | 0.06 0.02 0.04 | 0.02 0.00 | 1.60 1.59", "Nb1 | 0.96 2.70 -0.51 | -0.01 0.01 -0.01 | 0.00 0.00 | 2.92 2.91", "O1 | 0.83 -1.31 0.56 | 0.02 -0.02 0.01 | 0.00 0.00 | -0.77 -0.77", "O2 | 2.11 -1.33 1.23 | 0.02 -0.01 0.01 | 0.00 0.00 | -0.73 -0.73", "O4 | -0.13 4.16 0.15 | 0.01 0.01 -0.01 | 0.00 0.00 | -1.28 -1.28", "O5 | 1.57 1.26 0.85 | -0.02 -0.01 0.00 | 0.00 0.00 | -1.36 -1.36", "Hf1 | 0.97 -2.88 -0.80 | 0.02 0.00 0.00 | 0.00 0.00 | 2.74 2.73", "O6 | 2.51 3.72 -1.45 | -0.01 0.00 -0.01 | 0.00 0.00 | -1.36 -1.36", "O7 | 0.31 3.28 -2.41 | -0.01 -0.01 -0.01 | 0.00 0.00 | -1.31 -1.31", "Hf2 | 0.48 -0.31 2.39 | 0.01 0.00 0.01 | 0.00 0.00 | 2.72 2.71", "O8 | 2.08 3.69 1.11 | 0.00 -0.01 -0.01 | 0.00 0.00 | -1.38 -1.38", "O9 | 2.02 1.08 -1.71 | -0.01 0.00 0.00 | 0.00 0.00 | -1.39 -1.40", "O10 | -2.99 -1.67 -1.74 | 0.20 0.02 0.05 | 0.29 0.00 | -1.21 -1.38", "O11 | -0.91 -3.52 -0.75 | 0.05 -0.05 -0.01 | 0.00 0.00 | -1.37 -1.37", "Hf3 | -4.26 -2.65 -0.40 | 0.03 0.06 -0.12 | 0.00 0.00 | 2.77 2.77", "Hf4 | -3.70 -0.28 -3.21 | -0.04 -0.13 0.08 | 0.00 0.00 | 2.78 2.77", "Hf5 | -1.62 -3.02 -2.76 | 0.01 0.02 0.01 | 0.01 0.00 | 2.76 2.76", "O12 | -5.00 -1.78 -2.42 | -0.05 -0.07 0.03 | 0.59 0.00 | -0.96 -1.35", "O13 | -2.61 1.16 -4.38 | -0.01 -0.01 0.02 | 0.00 0.00 | -1.40 -1.40", "Hf6 | -6.70 -3.06 -2.71 | 0.05 0.06 0.01 | 0.02 0.00 | 2.77 2.77"]}, "curves_in_HSE06": {"columns": "x | Q in u½Å | the cell's energy in eV above its own minimum, of Ba_Hf–Nb_Hf(+2) | of Ba_Hf–Nb_Hf(+1). Brackets mark a point that the curve leaves out, as one charge's electrons are changing their state there or before it, and a dash one that wasn't obtained.", "points": ["-1.55 | -5.51 | 2.609 | (7.559)", "-1.16 | -4.11 | 1.411 | 5.637", "-0.78 | -2.75 | 0.612 | 3.849", "-0.40 | -1.40 | 0.154 | 2.391", "0.00 | 0.00 | 0.000 | 1.234", "0.25 | 0.89 | 0.057 | 0.698", "0.75 | 2.66 | 0.450 | 0.079", "1.00 | 3.54 | (0.653) | 0.000", "1.33 | 4.73 | (0.825) | 0.144", "1.68 | 5.95 | (1.271) | 0.608", "2.02 | 7.17 | – | 1.410", "2.38 | 8.42 | – | 2.612"]}, "host_crystal": {"primitive_cell_Å": ["5.1136 0.0000 -0.0068", "0.0000 5.1816 0.0000", "-0.8647 0.0000 5.2237"], "supercell_matrix": [[-1, 2, -1], [1, 2, 1], [2, -1, -1]], "nearest_image_Å": 12.4, "means_over_directions_in_r²SCAN": {"optical_permittivity": 4.55, "static_permittivity": 17.6, "mean_longitudinal_optical_phonon_meV": 83}, "masses_of_one_band_and_valley_in_HSE06": {"electron": {"density_of_states": 1.6, "harmonic_mean": 1.3}, "hole": {"density_of_states": 3.1, "harmonic_mean": 2.7}}}, "notes_on_the_results": {"notes_with_values_in_HSE06_unless_they_name_another_method": ["In r²SCAN the level lies outside the gap, so one of the two charges would give up its carrier to a band.", "With no defect, this host traps two holes in HSE06 as an O–O bond, and this level is little deeper than that, if at all. "]}, "run_times": ["HSE06 relaxation and search for lower electronic states in our DFT code, 3 runs (144 atoms): 31 to 40 s each on one H100.", "HSE06 in our DFT code: both charges' relaxations, the points of both curves, and the searches for lower electronic states (144 atoms): 234 s on one H100.", "HSE06 relaxation of the perfect supercell, and band edges in the primitive cell, in our DFT code (144 atoms): 19 s on one H200.", "HSE06 electron–phonon couplings with the band edges in our DFT code (144 atoms): 120 s on one H100.", "DD-r²SCAN in our DFT code: both charges' relaxations, the points of both curves, and the searches for lower electronic states (144 atoms): 332 s on one H100.", "DD-r²SCAN relaxation of the perfect supercell, and band edges in the primitive cell, in our DFT code (144 atoms): 17 s on one H200.", "HISS in our DFT code: both charges' relaxations, the points of both curves, and the searches for lower electronic states (144 atoms): 315 s on one H100.", "HISS relaxation of the perfect supercell, and band edges in the primitive cell, in our DFT code (144 atoms): 49 s on one H200.", "r²SCAN in our DFT code: both charges' relaxations, the points of both curves, and the searches for lower electronic states (144 atoms): 1,265 s on 32 vCPUs (AMD EPYC 9755).", "r²SCAN relaxation of the perfect supercell, and band edges in the primitive cell, in our DFT code (144 atoms): 20 s on 32 vCPUs (AMD EPYC)."]}